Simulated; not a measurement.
{"material": "amorphous Si₇₈Zr₂₂ oxynitride with 35% N", "nominal_atomic_percent": {"N": 22.05, "O": 40.94, "Si": 28.87, "Zr": 8.14}, "how_its_cells_were_made": "The learned potential PET-MAD-S 1.6 cooled 6 melts of about 100 atoms (starting temperature 3900 to 4400 K) at 85 to 97 K/ps, with its pressure corrected to DFT's, to 45% of their starting temperature, and then to 300 K in a few ps. VASP, in r²SCAN+rVV10 without spin, then relaxed each glass's atoms and volume at 0 K. Springs kept the hot anions from pairing. So fast a quench leaves more disorder than a real glass has, and the composition may really crystallise or unmix.", "cell": "Number 6 of 6. One cell's values scatter about the glass's.", "atoms_in_the_cell": {"N": 22, "O": 41, "Si": 29, "Zr": 8}, "structure": {"method": "A learned potential's quench, last relaxed in r²SCAN+rVV10 by our DFT code.", "cubic_cell_side_angstrom": 11.079, "positions_angstrom": {"N": [[10.5, 2.38, 7.06], [0.58, 6.05, 5.3], [1.2, 5.17, 7.73], [8.72, 2.8, 2.53], [9.2, 11.0, 9.07], [8.59, 9.25, 1.49], [3.83, 10.8, 6.64], [4.97, 0.41, 2.05], [9.89, 0.55, 2.01], [9.05, 5.08, 7.24], [7.23, 10.41, 3.31], [10.87, 1.76, 4.18], [7.4, 7.19, 1.22], [7.99, 9.73, 6.0], [2.01, 9.27, 5.92], [7.44, 0.45, 0.6], [1.33, 3.57, 5.33], [1.34, 10.82, 8.39], [0.72, 4.8, 10.75], [9.42, 2.02, 10.61], [3.37, 5.41, 5.66], [0.97, 7.32, 0.58]], "O": [[5.79, 8.65, 2.4], [4.7, 1.34, 10.84], [1.13, 5.25, 2.44], [8.38, 1.17, 4.87], [10.0, 7.87, 5.47], [6.96, 1.17, 9.26], [9.25, 3.62, 5.04], [6.9, 6.1, 8.71], [0.15, 9.46, 10.28], [2.1, 11.02, 11.0], [9.87, 5.71, 1.61], [4.84, 6.01, 3.64], [4.31, 9.97, 4.11], [6.33, 3.33, 3.89], [5.27, 2.0, 7.53], [7.26, 5.01, 2.21], [6.05, 0.48, 5.51], [6.35, 4.85, 6.42], [2.63, 8.73, 9.96], [0.08, 9.97, 3.74], [8.09, 5.0, 10.79], [3.73, 7.42, 0.99], [2.79, 6.19, 9.88], [4.44, 7.95, 5.62], [1.67, 0.65, 2.54], [1.49, 0.89, 6.05], [4.13, 2.32, 5.36], [1.04, 2.32, 9.9], [2.57, 2.99, 0.86], [2.55, 7.5, 3.88], [0.35, 6.94, 9.17], [9.45, 7.52, 10.7], [7.6, 7.19, 6.45], [5.55, 5.54, 11.04], [6.27, 2.75, 1.3], [0.05, 2.9, 1.36], [7.93, 7.76, 3.92], [9.64, 8.19, 7.99], [7.34, 8.9, 9.95], [7.83, 2.68, 7.3], [6.31, 3.67, 9.29]], "Si": [[7.48, 8.51, 2.57], [8.3, 5.71, 1.14], [6.59, 2.41, 8.33], [3.75, 6.75, 4.7], [2.6, 7.43, 10.94], [1.37, 5.59, 9.34], [4.76, 1.11, 6.26], [8.27, 0.86, 10.18], [7.1, 3.4, 2.5], [8.15, 8.34, 0.12], [5.87, 1.2, 0.83], [7.44, 5.76, 7.2], [7.44, 10.95, 4.99], [9.18, 3.43, 6.77], [2.09, 10.73, 6.89], [1.64, 10.03, 9.85], [10.98, 7.9, 10.44], [5.43, 10.23, 2.98], [1.79, 5.02, 6.15], [8.36, 10.86, 1.88], [9.24, 2.24, 4.07], [0.2, 0.39, 3.1], [0.54, 2.13, 5.73], [9.72, 2.11, 1.19], [6.66, 5.08, 9.96], [3.73, 9.43, 5.55], [0.41, 5.76, 1.08], [8.39, 8.19, 5.43], [1.14, 3.21, 0.15]], "Zr": [[8.27, 9.47, 8.2], [0.13, 4.52, 3.99], [5.0, 4.1, 5.18], [10.55, 6.53, 7.18], [5.34, 6.54, 1.65], [10.83, 1.26, 8.85], [3.1, 1.08, 1.11], [0.84, 8.31, 4.57]]}}, "density": {"method": "The volume that VASP's r²SCAN+rVV10 gave after the learned potential's quench.", "known_error": "It was 4% from the measured density (root mean square) in 45 oxide glasses and dense films.", "g_per_cm3": 3.06}, "thermal_conductivity": {"method": "Calculated by the harmonic theory of Allen and Feldman, in r²SCAN+rVV10 without spin, by our plane-wave PAW DFT code. That relaxed the cell's atoms again at its volume, to 0.003 eV/Å, and found its force constants by perturbation theory, at 500 eV and Γ. They were interpolated to 4×4×4 wavevectors, with the long-ranged forces of the Born charges. A mode's diffusivity sums its couplings to the others by the heat flux, and we gave that sum's delta function a Gaussian's standard deviation of 1.5 meV, which is four spacings of the lower half of the modes. The modes have Bose–Einstein statistics, and the structure is frozen at every temperature. Anharmonicity, the long free paths of sound waves, any electrons' heat and a film's interfaces are left out.", "known_error": "It usually reads low, and it failed its check on films. For about 55 bulk oxide glasses at room temperature, it gave a median 0.8 of the measured value, and 0.65 to 1.1 for eight in ten. About a quarter of those were measured as diffusivities, which we multiplied by our own heat capacities. For 19 oxide and nitride films the median was 0.8 too, but that range was 0.5 to 1.6, and it predicted the changes between one laboratory's films no better than assuming none. In–Zn and In–Ga–Zn oxides read 0.45 to 0.75, and no oxide of Hf or Zr could be checked. Other temperatures are nearly unchecked, and the cold values can be much lower still, as Si₃N₄'s was at 100 K.", "at_300_k_w_per_m_k": 0.78, "along_x_y_and_z_at_300_k_w_per_m_k": [0.642, 0.889, 0.809], "by_temperature_w_per_m_k": {"100 K": 0.373, "150 K": 0.525, "200 K": 0.634, "250 K": 0.716, "300 K": 0.78, "400 K": 0.87, "500 K": 0.926, "600 K": 0.963}}, "dielectric_response": {"method": "Perturbation theory in r²SCAN+rVV10 by our DFT code, on a shifted 2×2×2 mesh, with the ions' part from the harmonic modes at Γ. One soft mode can dominate that part in a cell.", "known_error": "These weren't themselves checked against measurements. In 356 oxide cells both constants were a median 2% above those of a method in VASP, whose static constant erred by about 25% against measured oxides. That one was 1.6 to 1.8 times too high for five of nine films with much La or Zr, and only 0.4 to 0.6 of the four highest measured constants, those of Nb₂O₅, SrTa₂O₆, LaLuO₃ and a bismuth borate.", "electronic_dielectric_constant": 3.21, "static_dielectric_constant": 7.44, "mean_born_charges_e": {"N": -2.32, "O": -1.95, "Si": 3.31, "Zr": 4.38}}, "run_times": ["r²SCAN+rVV10 relaxation, perturbation theory with a field and Allen–Feldman sums in our DFT code (100 atoms): 512 s on 16 vCPUs (AMD EPYC)."]}